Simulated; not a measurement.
{"formula": "MoS2", "space_group": "R3m", "property": "a dopant's or impurity's charge states, levels and formation energy", "of": {"defect": "interstitial Au"}, "series": ["Guests between the atoms in MoS2 (R3m)", "Au between the atoms in different crystals"], "results": {"r²SCAN+rVV10": {"method": {"name": "r²SCAN+rVV10 supercell at one k-point, searched from several starting structures in PBEsol, corrected for its size, and set against HSE06's band edges, with the energies of the states that are stable or nearly so from a larger supercell of 96 atoms at four k-points", "program": "VASP 6.6.1 for the supercells and the alignment of the band edges, and our DFT code for the host's permittivities, gap in HSE06 and competing phases, with our own scripts for the search, the relaxations and the size correction", "known_error": "As it's run here, against 10 measured levels of interstitials (all in Si or Ge), this method was 0.08 eV off on average, or 7% of the gap (18% at worst), where guessing mid-gap is 27% off. Any that it didn't find in the gap (2) count as at its edge. That passed our mark. As it's run here, against 33 measured levels of 4d and 5d metals on a site (21 in Si or Ge), this method was 0.18 eV off on average, or 14% of the gap (35% at worst), and mostly too high, where guessing mid-gap is 26% off. Any that it didn't find in the gap (5) count as at its edge. That passed our mark. The tests of the method as it's run here weren't blind: the calculation, and our rules for which values count, were refined after results on those cases had been seen, though nothing was fitted to them. Formation energies were checked only for 8 interstitial 3d metals in Si, and were 0.43 eV (16%) from measured ones on average, and mostly too low.", "formation_energies": "They are VASP's, all raised by 0.01 eV, which is our DFT code's difference from it on single points at a charge of +1, each with its own elements. That is because VASP's PAW files here are lighter."}, "values": {"host_band_gap_in_HSE06_eV": 1.43, "stable_charges": [1, 0], "further_charges_may_be_stable": true, "transition_levels": [{"charges": "+1/0", "above_valence_band_eV": 1.27, "below_conduction_band_eV": 0.16, "kind": "probably a shallow donor"}], "formation_energy_with_fermi_level_at_valence_band_top_eV": {"+1": 1.97, "0": 3.24}, "formation_energy_with_fermi_level_in_mid_gap_eV": 2.68, "growth_for_these_energies": {"favours_the_defect": "most", "chemical_potentials_from_elements_at_0_K_eV": {"Au": 0.0}, "in_equilibrium_with": ["elemental Au"]}, "unpaired_electrons": {"+1": 0, "0": 1}}, "bader_charges": {"method": "Bader's partition of r²SCAN+rVV10's density in our DFT code, on VASP's structures and spins, in units of e. They are usually much smaller than formal charges.", "by_the_cell's_charge": {"+1": {"guest": 0.25, "nearest_neighbours": [{"element": "S", "count": 4, "mean_charge": -0.64, "in_the_perfect_crystal": -0.66}]}, "0": {"guest": 0.31, "nearest_neighbours": [{"element": "S", "count": 6, "mean_charge": -0.67, "in_the_perfect_crystal": -0.66}]}}}, "second_code": {"method": "Our DFT code repeated the stable states in r²SCAN+rVV10 as single points on VASP's structures and spins, with its own PAW files and its own energies of the elements. It then searched each for a lower electronic state, with the spin free and the atoms held. The structures, the band edges, any change in a larger supercell and any hydrogen-like estimate are taken from the first calculation, so those aren't checked.", "levels_above_valence_band": {"(+1/0)": {"VASP_eV": 1.27, "dft_eV": 1.26, "difference_as_percent_of_the_gap": -0.7}}, "formation_energy_from_the_elements_in_mid_gap": {"VASP_eV": 2.67, "dft_eV": 2.68, "difference_as_percent": 0.3}, "search_by_charge": {"+1": "It found no state more than 0.05 eV lower.", "0": "It found no state more than 0.05 eV lower."}}}, "HSE06": {"method": {"name": "HSE06 supercell at one k-point, with the atoms relaxed from where r²SCAN+rVV10 left them after a search in PBEsol, and corrected for its size, with r²SCAN+rVV10's changes of energy in a larger supercell of 96 atoms at four k-points", "program": "Our DFT code, after the semilocal runs in VASP 6.6.1, with our own scripts for the search, the relaxations and the size correction", "known_error": "As it's run here, against 9 measured levels of interstitials (all in Si or Ge), this method was 0.13 eV off on average, or 12% of the gap (28% at worst), where guessing mid-gap is 26% off. Any that it didn't find in the gap (2) count as at its edge. That missed our pass mark, since it lacked over a fifth of the levels. It gave no value for 1 more. As it's run here, against 33 measured levels of 4d and 5d metals on a site (21 in Si or Ge), this method was 0.12 eV off on average, or 10% of the gap (32% at worst), and mostly too high, where guessing mid-gap is 26% off. Any that it didn't find in the gap (6) count as at its edge. That passed our mark. The tests of the method as it's run here weren't blind: the calculation, and our rules for which values count, were refined after results on those cases had been seen, though nothing was fitted to them."}, "values": {"host_band_gap_eV": 1.3, "stable_charges": [1, 0], "transition_levels": [{"charges": "+1/0", "above_valence_band_eV": 1.21, "below_conduction_band_eV": 0.09, "doubt": "One of its states may have a widely spread carrier, so it is less sure"}]}}, "DD-RSH-CAM": {"method": {"name": "DD-RSH-CAM supercell at one k-point, with the atoms relaxed from where r²SCAN+rVV10 left them after a search in PBEsol, and corrected for its size, with r²SCAN+rVV10's changes of energy in a larger supercell of 96 atoms at four k-points", "program": "Our DFT code, after the semilocal runs in VASP 6.6.1, with our own scripts for the search, the relaxations and the size correction", "known_error": "As it's run here, against 9 measured levels of interstitials (all in Si or Ge), this method was 0.23 eV off on average, or 20% of the gap (54% at worst), and mostly too high, where guessing mid-gap is 26% off. Any that it didn't find in the gap (2) count as at its edge. That missed our pass mark, since it lacked over a fifth of the levels. It gave no value for 1 more. As it's run here, against 31 measured levels of 4d and 5d metals on a site (21 in Si or Ge), this method was 0.17 eV off on average, or 13% of the gap (32% at worst), and mostly too high, where guessing mid-gap is 25% off. Any that it didn't find in the gap (6) count as at its edge. That passed our mark. It gave no value for 2 more. The tests of the method as it's run here weren't blind: the calculation, and our rules for which values count, were refined after results on those cases had been seen, though nothing was fitted to them."}, "values": {"host_band_gap_eV": 1.32, "stable_charges": [1, 0], "further_charges_may_be_stable": true, "transition_levels": [{"charges": "+1/0", "above_valence_band_eV": 1.09, "below_conduction_band_eV": 0.23, "doubt": "One of its states may have a widely spread carrier, so it is less sure"}]}}}, "agreement": "The functionals r²SCAN+rVV10, HSE06 and DD-RSH-CAM agree that this defect can turn positive (a donor level), and that it is stable at a charge of +1 and 0. A level counts here however deep it is, and needn't dope the crystal. Further charges may be stable in r²SCAN+rVV10 and DD-RSH-CAM. The one level that can be compared is (+1/0): r²SCAN+rVV10, HSE06 and DD-RSH-CAM put it 89%, 93% and 83% of the way up their gaps, and differ by 10% of the gap. These results aren't independent: the hybrids start from r²SCAN+rVV10's structures and spins, or from each other's, and try no other charge, and r²SCAN+rVV10 takes HSE06's band edges.", "formation_energy_from_the_elements_in_mid_gap": {"about": "The guest comes from its element at 0 K, and any atom that it replaces returns to its own, so no compound limits their chemical potentials. The Fermi level is in the middle of HSE06's gap, and each method has its own lowest charge there. The elements have r²SCAN's structures and magnetic orders in each method, but for weak moments and moves worth under 0.05 eV, and any change that r²SCAN found in a larger supercell is added in each. Unless it's noted otherwise, the r²SCAN and rev-vdW-DF2 values are VASP's, shifted by our DFT code's difference from it on single points in r²SCAN. The HSE06 value comes from the same code and supercells as its levels, with no dispersion forces. The rev-vdW-DF2 value comes from single points in VASP on r²SCAN's structures and spins, at each charge within 0.5 eV of the lowest in r²SCAN. HSE06's and rev-vdW-DF2's formation energies haven't been checked against measurements.", "r²SCAN+rVV10": {"program": "VASP, shifted towards our DFT code", "charge": 1, "energy_eV": 2.68}, "HSE06": {"program": "our DFT code", "charge": 1, "energy_eV": 2.72, "by_charge_with_fermi_level_at_valence_band_top_eV": {"+1": 2.07, "0": 3.28}}, "rev-vdW-DF2": {"program": "VASP, shifted towards our DFT code", "charge": 1, "energy_eV": 2.77}, "agreement": {"on_the_sign": "they agree", "spread_eV": 0.09, "spread_as_percent_of_the_mean_size": 3}}, "explaining_quantities": {"about": "These are for the first supercell, and the charges that came out stable, except those whose energy is only an estimate. Each functional relaxes from the last one's structure, and stops once it's predicted to gain under 8 meV more (16 in r²SCAN, after its first step), so distances may be a few hundredths of an Å off its own minimum, or still the last one's. One k-point can split bonds that should be equal, by as much as 6% for a soft centre in a narrow gap, and so a splitting of that size doesn't show a real distortion. A guest's move off its site may be false too. Orbitals are Kohn–Sham ones at the supercell's one k-point, which misses the band edges, and count from that functional's own valence-band top with no correction for the cell's charge, so they aren't transition levels. The nearest atoms needn't all be bonded.", "host_band_edges_on_r²SCAN+rVV10's_structure_with_the_mean_potentials_aligned": {"r²SCAN+rVV10": {"valence_band_top_eV": 0.0, "conduction_band_bottom_eV": 1.03}, "HSE06": {"valence_band_top_eV": -0.29, "conduction_band_bottom_eV": 1.14}}, "host_static_permittivity_in_r²SCAN_principal_values": [5.9, 14.9, 14.9], "r²SCAN+rVV10": {"moments_and_shares": "within VASP's atomic spheres", "by_charge": {"+1": {"no_atom_moved_in_this_functional": true, "nearest_atoms_Å": {"S": [2.17, 2.38, 2.38, 2.39]}, "largest_move_of_a_host_atom_Å": 0.34, "the_cell's_moment_μB": 0, "highest_filled_orbital": {"eV": -0.47, "percent_on_the_guest": 5}, "lowest_empty_orbital": {"eV": 1.07, "percent_on_the_guest": 1}}, "0": {"no_atom_moved_in_this_functional": true, "nearest_atoms_Å": {"S": [2.44, 2.44, 2.45, 2.53, 2.54, 2.54]}, "largest_move_of_a_host_atom_Å": 0.13, "the_cell's_moment_μB": 1, "moment_on_the_guest_μB": 0.08, "highest_filled_orbital": {"eV": 0.71, "percent_on_the_guest": 10}, "lowest_empty_orbital": {"eV": 0.87, "percent_on_the_guest": 10}}}}, "HSE06": {"moments_and_shares": "Hirshfeld's and Voronoi's, in our DFT code", "by_charge": {"+1": {"no_atom_moved_in_this_functional": true, "nearest_atoms_Å": {"S": [2.19, 2.39, 2.39, 2.4]}, "largest_move_of_a_host_atom_Å": 0.34, "the_cell's_moment_μB": 0, "highest_filled_orbital": {"eV": -0.53, "percent_on_the_guest": 5}, "lowest_empty_orbital": {"eV": 1.4, "percent_on_the_guest": 1}}, "0": {"nearest_atoms_Å": {"S": [2.45, 2.46, 2.46, 2.55, 2.56, 2.56], "Mo": [3.05]}, "largest_move_of_a_host_atom_Å": 0.13, "the_cell's_moment_μB": 1, "moment_on_the_guest_μB": 0.07, "highest_filled_orbital": {"eV": 0.85, "percent_on_the_guest": 7}, "lowest_empty_orbital": {"eV": 1.38, "percent_on_the_guest": 9}}}}, "DD-RSH-CAM": {"moments_and_shares": "Hirshfeld's and Voronoi's, in our DFT code", "by_charge": {"+1": {"nearest_atoms_Å": {"S": [2.18, 2.4, 2.4, 2.42]}, "largest_move_of_a_host_atom_Å": 0.35, "the_cell's_moment_μB": 0, "highest_filled_orbital": {"eV": -0.52, "percent_on_the_guest": 4}, "lowest_empty_orbital": {"eV": 1.42, "percent_on_the_guest": 0}}, "0": {"nearest_atoms_Å": {"S": [2.46, 2.47, 2.47, 2.55, 2.57, 2.57], "Mo": [3.06]}, "largest_move_of_a_host_atom_Å": 0.13, "the_cell's_moment_μB": 1, "moment_on_the_guest_μB": 0.07, "highest_filled_orbital": {"eV": 0.79, "percent_on_the_guest": 7}, "lowest_empty_orbital": {"eV": 1.39, "percent_on_the_guest": 9}}}}}, "structure": {"host": {"relaxed_in": "r²SCAN+rVV10", "relaxed_by": "our DFT code", "cell": {"a": 3.175, "c": 18.585}, "sites": [["Mo", "3a", 0, 0, 0], ["S", "3a", 0, 0, 0.2497], ["S", "3a", 0, 0, 0.417]], "starting_structure": "a measured one from the Crystallography Open Database"}, "defect_in_r²SCAN+rVV10": {"supercell_vectors_Å": [[6.351, -3.667, -6.195], [0.0, 7.333, -6.195], [6.351, 3.667, 6.195]], "the_16_nearest_atoms_from_the_guest_by_charge_Å": {"+1": [["S", 0.0, 0.02, 2.17], ["S", -1.74, -0.97, -1.3], ["S", 1.74, -0.97, -1.3], ["S", 0.0, 2.01, -1.29], ["Mo", 0.0, 0.02, -2.79], ["S", -1.56, -2.69, 1.87], ["S", 1.56, -2.69, 1.87], ["S", -3.12, 0.03, 1.87], ["S", 3.13, 0.03, 1.87], ["S", -1.57, 2.73, 1.87], ["S", 1.57, 2.73, 1.87], ["S", 0.0, -3.65, -1.27], ["S", -3.19, 1.86, -1.27], ["S", 3.19, 1.86, -1.27], ["Mo", 0.0, -1.87, 3.52], ["Mo", -1.64, 0.97, 3.52]], "0": [["S", 1.66, -0.95, 1.51], ["S", -1.67, -0.95, 1.51], ["S", 0.0, 1.93, 1.51], ["S", 0.0, -1.81, -1.76], ["S", 1.58, 0.92, -1.76], ["S", -1.58, 0.92, -1.77], ["Mo", 0.0, 0.01, 3.05], ["Mo", 1.58, -0.91, -3.3], ["Mo", -1.59, -0.91, -3.3], ["Mo", 0.0, 1.85, -3.3], ["S", 0.0, -3.61, 1.41], ["S", 3.14, 1.82, 1.42], ["S", -3.14, 1.82, 1.42], ["S", 3.12, -1.79, -1.66], ["S", -3.12, -1.79, -1.66], ["S", 0.0, 3.61, -1.65]]}}}, "notes": {"on all the methods": ["Charges from +3 to −1 were calculated, in a supercell of 48 atoms whose images lie 9.6 Å apart. There, at one mean-value k-point, away from Γ, VASP relaxed 102 defect structures with PBEsol, and then, with r²SCAN+rVV10, the best at each charge that the defect held. A relaxation stops, often at its first step in the second functional, once it is predicted to gain under 4 meV more in the first or 8 meV in the second (16 after its first step), and that gain is counted. One that runs out of steps may have up to 50 meV left. The size correction (after Kumagai and Oba) uses a static permittivity of 5.9 to 14.9 by axis. That correction takes the crystal as uniform, and served for the search's comparisons of sites, structures and spins in PBEsol and r²SCAN+rVV10, and for relaxation energies. For the formation energies and levels it was then replaced, in each functional and supercell, by a like correction for a Gaussian charge in a stack of dielectric slabs, one for each layer, with 0.7 Å of vacuum between them and the same overall permittivities. That includes a dipole across the nearest gap between layers, whose size was matched to the far atoms' potentials. None of the tests against measurements used the slabs. Of the structures in PBEsol, 72 began from random places, at charges of +1, 0 and −1, and two of these came to no usable end. An earlier best structure at each such charge was also relaxed further in PBEsol, towards a tolerance of 0.2 meV. Where PBEsol left other forms near the best there, the lowest few were relaxed in r²SCAN+rVV10 too. Last, four in PBEsol began from the best structure of a nearby charge. That stage found no clearly lower state that is counted.", "Only its likeliest places and some random ones were calculated, so a lower one may have been missed.", "A guest that takes a host atom's site, and leaves that atom between the others, can count as this defect too, but the search often misses such forms. The values aren't compared with those of the two as separate defects, which may cost less.", "Only the nearest neighbours are listed, so longer bonds may be left out.", "Every value leaves out spin–orbit coupling, which in r²SCAN+rVV10 narrows the host's gap by 0.03 eV (3%). It is strong in the 5d shell of Au, so any level or spin that involves that shell is less sure.", "The host was relaxed with its symmetry kept. On a coarser k-mesh that both codes took, VASP's gap with the supercell's PAW files differs from our DFT code's in HSE06 by +0.014 eV (+1.0%), and in DD-RSH-CAM by +0.005 eV (+0.4%).", "DD-RSH-CAM's share of exact exchange comes from the electronic permittivity in r²SCAN, and wasn't made self-consistent. Fitted to the screening in the random-phase approximation on r²SCAN's bands, its inverse range is 1.39 Å⁻¹.", "The search can still miss a lower structure. In 91 settled defects of a random sample, twelve further random starting structures at each charge that they held lowered the least energy at some Fermi level by over 0.1 eV in 11, in r²SCAN's first supercell. The median of those falls was 0.4 eV (17% of the gap), and the largest 1.9 eV. Counting unstable charges too, 27 of 424 states fell by over 0.1 eV. This record's search had one more round than was tested there, and how often that still misses a structure wasn't measured.", "To scale any error here, 0.1 eV is 7% of this crystal's gap in HSE06. The tests and other runs of ours that the methods' notes cite mostly used earlier builds of the programs."], "on r²SCAN+rVV10": ["Aligned by the mean electrostatic potential, HSE06's valence-band top lies 0.29 eV below r²SCAN+rVV10's, and its conduction-band bottom 0.11 eV above r²SCAN+rVV10's, whose gap is 1.03 eV with the supercell's settings. Unless it is said below, a deep level stays put while those edges move, so its depth changes by that edge's shift.", "With r²SCAN+rVV10, VASP also relaxed the states that are stable or nearly so in a larger supercell, of 96 atoms whose images lie 12.7 Å apart, and corrected them likewise. That changed their energies by −0.18 eV at +1 and −0.10 eV at 0. In that cell they and the perfect crystal were last relaxed with four k-points in place of one, which by itself changed their energies by up to 0.01 eV, except that a state with a trapped or a widely spread carrier kept one, and takes that change from a state without it. The results include those changes, while the structures and the relaxation that follows a capture are the first cell's. Any other charge takes the change of the nearest one that was repeated. Counting from the valence-band top, the first cell alone gave (+1/0) at 1.19 eV. A still larger cell might move the formation energy by up to as much again, either way.", "At a charge of 0 the electron has a wide orbital made of the band's own states, so that electron's energy is counted from the conduction-band bottom, and moves with it from r²SCAN to HSE06.", "At a charge of +1, it has 4 S at 2.17 to 2.39 Å. At a charge of 0, with one unpaired electron and 39% of the atoms' spin on two Mo, it has 6 S at 2.44 to 2.54 Å.", "The following capture's numbers are only for information, and aren't settled, since a carrier has a wide orbital, which so small a cell confines. At a charge of 0 the defect can capture a hole from the valence-band top, which frees 1.27 eV. The atoms then rearrange, by 25.4 amu^½ Å in mass-weighted distance, and give 0.18 eV to phonons, so the emission peaks at 1.10 eV. An atom moves by 1.5 Å or more, even to the nearest copy of the final structure. Any error in HSE06's gap passes into these energies. So this capture's relaxation probably includes a step from one well to another, which one pair of parabolas doesn't describe, and no phonon energy, Huang–Rhys factor, barrier or width is given.", "Each layer's mean position in its plane was held, since in a supercell one defect can make whole layers slide, as it couldn't in a large crystal. Where Au has a partly filled d or f shell, its levels are less sure, since r²SCAN misplaces such a shell.", "These further numbers aren't settled. A state at a charge of −1 isn't counted, since a carrier is too loosely held for this method to be trusted on its energy. If it is counted, then by r²SCAN+rVV10's own states, at +1, 0 and −1, (0/−1) lies 0.05 eV below the conduction-band bottom. A carrier in a wide orbital is counted from its band edge there, and moves with it from r²SCAN to HSE06. The energy of so spread an electron depends on the cell. At its one k-point, the perfect crystal's lowest empty level lies 0.12 eV above the conduction-band bottom.", "The level (+1/0) is probably shallow, since nearly all of its depth is the correction for the cell's size.", "The chemical potentials rest on energies at 0 K in r²SCAN+rVV10, by our DFT code, of the elements, the host and any competing phases, each relaxed within its symmetry and searched for lower magnetic states in small cells. Those phases were picked from lists of known and predicted crystals by earlier calculations and learned potentials' estimates, so one may have been missed. Unmeasured cells that seem to be only the host with a little of the guest weren't counted."], "on HSE06": ["Our DFT code then relaxed the perfect cell and three of the defect's structures in HSE06, on the same lattice but without dispersion forces. The perfect cell's atoms moved by up to 0.02 Å, which gained 0.12 eV, and the defect's structures were given the same moves beforehand. The valence-band top and the gap of 1.30 eV are HSE06's by our DFT code for the crystal's own cell, whose atoms were relaxed likewise, but on a k-mesh and with its symmetry kept. That narrowed the gap by 0.13 eV.", "A carrier is widely spread in the hybrid. Such an electron's level is less sure, and for interstitial 3d metals in Si has come out too shallow.", "At each structure's end our DFT code searched for a lower electronic state, with the net spin free. The atoms were held in that search, so it can miss a state that is lower only once they have moved. For the states that count it found none more than 0.03 eV lower.", "With r²SCAN+rVV10, VASP also relaxed the states that are stable or nearly so in a larger supercell, of 96 atoms whose images lie 12.7 Å apart, and corrected them likewise. That changed their energies by −0.18 eV at +1 and −0.10 eV at 0. In that cell they and the perfect crystal were last relaxed with four k-points in place of one, which by itself changed their energies by up to 0.01 eV, except that a state with a trapped or a widely spread carrier kept one, and takes that change from a state without it. HSE06 wasn't run in that cell, and its energies at those charges are given the same changes. Any other charge takes the change of the nearest one that was repeated.", "As the Fermi level rises through the gap, the defect's charge goes from +1 to 0. (+1/0) lies 1.21 eV above the valence-band top and 0.09 eV below the conduction-band bottom. No negative state was found to be stable in the gap.", "Counting from the valence-band top, the study from r²SCAN+rVV10's energies, in HSE06's gap of 1.43 eV on r²SCAN's structure, has (+1/0) at 1.27 eV.", "At a charge of +1, it has 4 S at 2.19 to 2.40 Å. At a charge of 0, with one unpaired electron and 35% of the atoms' spin on one Mo, it has 6 S at 2.45 to 2.56 Å.", "The defect's own relaxation in HSE06 gained 0.00 eV at +1 and 0.01 eV at 0. At a charge of 0 a carrier has a wide orbital, which in so small a cell gains up to 0.15 eV too much by exchange with itself, so it may be bound that much less.", "Each layer's mean position in its plane was held, since in a supercell one defect can make whole layers slide, as it couldn't in a large crystal. Where Au has a partly filled d or f shell, its levels are less sure, since its starting structures and spins come from semilocal functionals, and a hybrid too can misplace such a shell.", "These further numbers aren't settled. A state at a charge of −1 isn't counted, since a carrier is held only weakly or loosely, and a distortion that wasn't calculated might trap it. If it is counted, then by HSE06's own states, at +1, 0 and −1, the uncounted state at a charge of −1 misses being stable by 0.05 eV. The energy of so spread an electron depends on the cell. At its one k-point, the perfect crystal's lowest empty level lies 0.23 eV above the conduction-band bottom, and the electron gains up to 0.15 eV by exchange with itself."], "on DD-RSH-CAM": ["Our DFT code then relaxed the perfect cell and three of the defect's structures in DD-RSH-CAM, on the same lattice but without dispersion forces. The perfect cell's atoms moved by up to 0.02 Å, which gained 0.13 eV, and the defect's structures were given the same moves beforehand. The valence-band top and the gap of 1.32 eV are DD-RSH-CAM's by our DFT code for the crystal's own cell, whose atoms were relaxed likewise, but on a k-mesh and with its symmetry kept. That narrowed the gap by 0.13 eV. DD-RSH-CAM's share of exact exchange falls from 100% at short range to 8% at long range, which is the inverse of the crystal's electronic permittivity, and is half way between at 0.3 Å. Where a band edge is made of d levels whose shell isn't full, DD-RSH-CAM's gap can be far too wide: by 1 to 3 eV in the monoxides from MnO to NiO (Liu et al., 2020, J. Phys.: Condens. Matter 32, 015502). In our tests it is 0.7 eV too wide in TiO₂, whose shell is empty, and in LiCoO₂, whose cobalt has no moment, it is 6.5 eV where HSE06 gives 4.2.", "A carrier is widely spread in the hybrid. Such an electron's level is less sure, and for interstitial 3d metals in Si has come out too shallow.", "At each structure's end our DFT code searched for a lower electronic state, with the net spin free. The atoms were held in that search, so it can miss a state that is lower only once they have moved. For the states that count it found none more than 0.03 eV lower.", "With r²SCAN+rVV10, VASP also relaxed the states that are stable or nearly so in a larger supercell, of 96 atoms whose images lie 12.7 Å apart, and corrected them likewise. That changed their energies by −0.18 eV at +1 and −0.10 eV at 0. In that cell they and the perfect crystal were last relaxed with four k-points in place of one, which by itself changed their energies by up to 0.01 eV, except that a state with a trapped or a widely spread carrier kept one, and takes that change from a state without it. DD-RSH-CAM wasn't run in that cell, and its energies at those charges are given the same changes. Any other charge takes the change of the nearest one that was repeated.", "As the Fermi level rises through the gap, the defect's charge goes from +1 to 0. (+1/0) lies 1.09 eV above the valence-band top and 0.23 eV below the conduction-band bottom. No negative state was found to be stable in the gap.", "Counting from the valence-band top, the study from r²SCAN+rVV10's energies, in HSE06's gap of 1.4 eV, has (+1/0) at 1.27 eV. That puts (+1/0) 0.15 eV below HSE06's conduction-band bottom.", "At a charge of +1, it has 4 S at 2.18 to 2.42 Å. At a charge of 0, with one unpaired electron and 38% of the atoms' spin on one Mo, it has 6 S at 2.46 to 2.57 Å.", "The defect's own relaxation in DD-RSH-CAM gained 0.01 eV at +1 and 0.01 eV at 0. At a charge of 0 a carrier has a wide orbital, which in so small a cell gains up to 0.17 eV too much by exchange with itself, so it may be bound that much less.", "The following capture's numbers are only for information, and aren't settled, since a carrier has a wide orbital, which so small a cell confines. At a charge of 0 the defect can capture a hole from the valence-band top, which frees 1.09 eV. The atoms then rearrange, by 25.4 amu^½ Å in mass-weighted distance, and give 0.08 eV to phonons, so the emission peaks at 1.01 eV. An atom moves by 1.5 Å or more, even to the nearest copy of the final structure. Any error in DD-RSH-CAM's gap passes into these energies. So this capture's relaxation probably includes a step from one well to another, which one pair of parabolas doesn't describe, and no phonon energy, Huang–Rhys factor, barrier or width is given.", "Each layer's mean position in its plane was held, since in a supercell one defect can make whole layers slide, as it couldn't in a large crystal. Where Au has a partly filled d or f shell, its levels are less sure, since its starting structures and spins come from semilocal functionals, and a hybrid too can misplace such a shell.", "These further numbers aren't settled. A state at a charge of −1 isn't counted, since a carrier is held only weakly or loosely, and a distortion that wasn't calculated might trap it. If it is counted, then by DD-RSH-CAM's own states, at +1, 0 and −1, (0/−1) lies 0.00 eV below the conduction-band bottom. The energy of so spread an electron depends on the cell. At its one k-point, the perfect crystal's lowest empty level lies 0.22 eV above the conduction-band bottom, and the electron gains up to 0.17 eV by exchange with itself."]}, "run_times": ["HSE06 single point, with a search for lower states, in our DFT code (48 atoms): 13 s on one H100.", "HSE06 relaxation, with a search for lower states, in our DFT code (48 atoms): 10 s on one H200.", "HSE06 band edges of the host in our DFT code, 2 runs (3 atoms): 6 to 12 s each on 16 vCPUs (AMD EPYC).", "HSE06 relaxation of the host's own cell in our DFT code (3 atoms): 12 s on 8 vCPUs (AMD EPYC).", "HSE06 relaxation, with a search for lower states, in our DFT code, 3 runs (49 atoms): 230 to 581 s each on 8 vCPUs (AMD EPYC).", "DD-RSH-CAM single point, with a search for lower states, in our DFT code (48 atoms): 26 s on one H200.", "DD-RSH-CAM relaxation, with a search for lower states, in our DFT code (48 atoms): 13 s on one H200.", "DD-RSH-CAM band edges of the host in our DFT code, 2 runs (3 atoms): 7 to 18 s each on 16 vCPUs (AMD EPYC).", "DD-RSH-CAM relaxation of the host's own cell in our DFT code (3 atoms): 15 s on 8 vCPUs (Intel Xeon).", "DD-RSH-CAM relaxation, with a search for lower states, in our DFT code, 4 runs (49 atoms): 247 to 589 s each on 8 vCPUs (AMD EPYC, Intel Xeon).", "DD-RSH-CAM single point, with a search for lower states, in our DFT code (49 atoms): 149 s on 8 vCPUs (Intel Xeon).", "HSE06 single point of a reference in our DFT code (1 atoms): 9 s on 8 vCPUs (AMD EPYC).", "r²SCAN+rVV10 single point, with a search for lower states, in our DFT code, 3 runs (48 to 49 atoms): 67 to 181 s each on 8 vCPUs (AMD EPYC, Intel Xeon).", "r²SCAN+rVV10 single point of a reference in our DFT code (1 atoms): 4 s on 8 vCPUs (AMD EPYC)."]}